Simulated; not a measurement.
{"film": "amorphous In–Ga oxide (In:Ga = 1:5)", "defect": "one added H", "method": "Plane-wave PAW DFT in VASP 6.6.1, with the potentials In_d, Ga_d_GW, Zn, O and H, at 450 eV, in a periodic amorphous cell of about 72 metal atoms, made self-consistent at the one k-point (¼, ¼, ¼). Each run begins with a rough one in PBEsol, which in a charged cell gives a BRMIX warning, as it starts from neutral atoms. Every run is a single point at a structure that r²SCAN relaxed in our DFT code, in a cell that a learned potential had quenched. A defect's structure is a minimum from a search about one site. It needn't be the lowest there, nor its charge the stable one. The cell has one defect for about 100 O, and a uniform background cancels any charge. Its O are matched to the perfect film's by the least movement, which also names any vacant site, and a distance from the defect is from the nearest of that site and its H. r²SCAN and LAK are meta-GGAs, and HSE06 is a screened hybrid. A shift is a core electron's binding energy, as XPS sees it, less its element's mean in the perfect cell. An initial-state shift has no hole, and is that of the depth of r²SCAN's 1s level, for the metals too. A shift with the hole comes from the cost in total energy of taking an electron from one atom's O 1s, In 3d, Ga 2p or Zn 2p shell and out of the cell, while the valence electrons relax, without spin, and the atoms and the other core electrons are held. That cost less the 1s level's depth is set against its mean over eight O, or two atoms of that metal, drawn at random from the perfect cell, and the difference is added to the initial-state shift. A defect's cell is aligned with the perfect one on the levels of the half of the atoms that lie furthest from the defect. The atoms described are any hydroxyl's O, the nearest metal to any H on metal and, where electrons are trapped, the nearby metal or pair of metals whose spheres gain most s electrons in r²SCAN. Beside an H, those must also match the metals that hold the electrons in our DFT code. If that leaves no O or no metal, the most changed one is added, which is that within 4 Å whose 1s level the defect moves most, up or down. In, Ga and Zn count as bonded to O within 2.65, 2.35 and 2.5 Å, and to H within 2.45, 2.2 and 2.25, and H to O within 1.3.", "film's_making": "The film is modelled by 8 cubic, periodic and stoichiometric cells of 180 atoms, with no surface and no hydrogen of their own. A learned potential cooled each from a melt, at 10 K/ps from 1,900 to 700 K, at no pressure. r²SCAN relaxed the cells to zero pressure, though a cube keeps a shear stress of about 1 GPa, and aged them: it put a vacancy (neutral, and +2) or a proton at each O, or a hydride beside each metal atom, relaxed, undid that and relaxed again, and kept any form that was over 0.04 eV lower with no O–O or metal–metal bond. A wider search can still find lower ones. A sputtered or ALD film isn't made so, and its structure may differ.", "known_errors": "An initial-state shift can have the wrong sign beside a defect: in our first 450 or so defects, r²SCAN's hole added 0.4 to 1.0 eV at a hydroxyl, and took 0.3 to 1.0 eV from a metal with trapped electrons, 0.2 ± 0.1 from a hydride's metal and 0.1 ± 0.2 from an O beside a vacancy. Beside a charged defect that was alone, with no free carriers, the shifts would be roughly 0.2 eV higher for each positive charge and lower for each negative one, which can be 100% of them, and that isn't added. The few drawn atoms leave the zero of the shifts with a hole unsure by about 0.04 eV, or 8% of a shift of 0.5 eV. In five defects' cells, a cutoff of 600 eV or four k-points moved r²SCAN's shifts by at most 0.01 eV, or 2% of their mean size. Between gases, such shifts were within about 5% of those of PySCF with all electrons, though each metal had only two or three gases. No larger cell was tried, and no second code has repeated a film.", "lab_check": "Against hydroxyls' measured O 1s shifts in eight crystalline hydroxides and oxyhydroxides, r²SCAN's were 14% (0.16 eV) off on average, mostly too small, which passes our bar of 25%. LAK's and HSE06's were 12% off. In amorphous InGaZnO₄, ZnGa₂O₄ and ZnAl₂O₄, seven separations of O 1s from a metal's line, less the same in that metal's own oxide, were 92% (0.23 eV) off in r²SCAN, which misses that bar, though the sources themselves scatter by 0.1 to 0.3 eV. The shifts of metal–metal bonds in GaSe and InSe had the right sign and were 33% too small, but are too few for a test. No shift at a vacancy or a hydride was checked.", "series": "XPS shifts: added H atoms in amorphous In–Ga oxide (In:Ga = 1:5)", "cell": {"name": "cell 2, site 98, from a later search", "atoms_with_no_defect": "In12 Ga60 O108", "side_Å": 12.98, "film's_density_g/cm³": 5.5}, "charge": "+1", "hydrogen_is": "a hydroxyl", "atoms_within_4_Å_of_the_defect_or_described_below,_by_their_numbers_in_this_cell,_xyz_in_Å": "H 180: 0.00 0.00 0.00; O 179: 0.05 0.28 -0.99; O 119: 0.01 -0.14 1.51; Ga 41: 0.88 1.92 -0.95; Ga 17: -1.23 -0.65 -2.02; O 152: -2.08 -1.43 -0.27; In 11: -1.93 -0.84 1.90; Ga 47: 1.49 -0.99 2.21; O 166: 0.86 2.71 0.77; O 98: 2.51 -0.07 -1.75; O 151: -2.89 0.85 0.97; O 121: -0.47 -2.43 -2.10; O 81: 2.98 -0.56 1.19; In 5: 0.23 1.91 2.66; O 87: -2.66 0.58 -1.94; O 159: -0.52 3.08 -1.33; Ga 38: 3.18 -1.34 -0.51; O 82: 2.11 -2.81 0.11; Ga 50: -3.49 -0.14 -0.45; O 143: 1.88 0.57 3.35; In 4: -1.63 -3.57 -0.77", "about_this_form": ["The film doesn't go back once this defect is undone, so its changes include a lasting rearrangement."], "atoms": [{"line": "O 1s of atom 179", "is": "a hydroxyl's O", "neighbours_(and_how_many_O_each_metal_has)": "Ga at 1.84 Å (4 O), Ga at 1.89 Å (5 O); H at 1.027 Å", "from_the_defect_Å": 1.03, "in_the_perfect_film": "Ga at 1.85 Å (4 O), Ga at 1.91 Å (5 O), Ga at 1.97 Å (4 O)", "moved_from_there_Å": 0.51, "initial-state_shift_in_r²SCAN_eV": 0.44, "of_which_the_change_from_the_perfect_film_eV": -0.14, "shift_with_the_hole_eV": {"r²SCAN": 1.04, "LAK": 1.12, "HSE06": 1.06}}, {"line": "In 3d of atom 5", "is": "the most changed metal within 4 Å", "neighbours": "O at 2.11, 2.14, 2.16, 2.24, 2.34 and 2.36 Å; nearest metal Ga at 3.14 Å", "from_the_defect_Å": 3.28, "in_the_perfect_film": "O at 2.07, 2.13, 2.16, 2.24, 2.24 and 2.39 Å; nearest metal Ga at 3.08 Å", "moved_from_there_Å": 0.06, "initial-state_shift_in_r²SCAN_eV": 0.23, "of_which_the_change_from_the_perfect_film_eV": 0.33, "shift_with_the_hole_eV": {"r²SCAN": 0.2, "LAK": 0.22, "HSE06": 0.19}}], "other_atoms_within_4_Å": {"columns": "the atom (and its neighbours), its distance from the defect in Å, its initial-state shift in r²SCAN, and the change in that from the perfect film, in eV", "rows": ["O 119 (In2Ga) 1.52 -0.11 0.59", "Ga 41 (4 O) 2.32 0.26 -0.01", "Ga 17 (5 O) 2.45 0.11 -0.08", "O 152 (In2Ga2) 2.54 -0.22 -0.16", "In 11 (6 O) 2.84 -0.26 0.16", "Ga 47 (4 O, was 5 O) 2.85 -0.01 0.26", "O 166 (InGa2) 2.94 -0.06 0.00", "O 98 (Ga3) 3.06 0.01 -0.01", "O 151 (InGa2) 3.17 0.01 0.02", "O 121 (InGa2) 3.24 0.28 -0.07", "O 81 (InGa2) 3.25 -0.25 0.00", "O 87 (Ga3) 3.35 -0.39 -0.05", "O 159 (Ga3) 3.39 -0.08 -0.15", "Ga 38 (5 O, was 4 O) 3.49 -0.01 -0.27", "O 82 (InGa2) 3.52 -0.22 -0.20", "Ga 50 (4 O) 3.52 0.05 -0.04", "O 143 (In2Ga2) 3.89 0.39 0.41", "In 4 (6 O) 4.00 -0.06 -0.14"]}, "initial-state_shifts_in_r²SCAN_of_the_cell's_107_O_other_than_a_hydroxyl's": {"mean_change_from_the_perfect_film_of_the_11_within_4_Å_eV": 0.03, "greatest_eV": {"here": 0.92, "at_the_same_sites_in_the_perfect_film": 1.13}, "number_over_+0.8_eV": {"here": 2, "at_the_same_sites_in_the_perfect_film": 2}}, "rough_addition_to_the_shifts_beside_the_defect_if_it_were_alone,_with_no_background_or_free_carriers,_as_a_point_charge_in_the_film's_calculated_static_permittivity_eV": 0.22, "mean_seconds_for_one_hole_on_16_vCPUs,_with_the_last_two_starting_from_r²SCAN's_orbitals": {"the start in PBEsol": 212, "r²SCAN": 342, "LAK": 406, "HSE06": 2360}, "run_times": ["r²SCAN ground state, with core levels and field gradients, in VASP, 2 runs (180 to 181 atoms): 622 to 679 s each on 16 vCPUs (AMD EPYC, Intel Xeon).", "single points with a core hole in r²SCAN, then LAK, then HSE06, in VASP, 2 runs (181 atoms): 2,685 to 3,956 s each on 16 vCPUs (AMD EPYC, Intel Xeon).", "LAK ground state, with core levels and field gradients, in VASP (181 atoms): 778 s on 16 vCPUs (Intel Xeon).", "HSE06 ground state, with core levels and field gradients, in VASP (181 atoms): 3,128 s on 16 vCPUs (AMD EPYC)."]}